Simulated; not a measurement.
{"stack_from_the_bottom_up": "Mo(110) | 6 atomic planes of Ta-terminated Ta2N(0001) | Mo(110)", "subject": "The electrical resistance and the adhesion of a thin crystalline layer between two conductors, as at the floor of a via in a chip's wiring.", "series": ["Conductors on both sides of 6 atomic planes of Ta-terminated Ta2N(0001) (what changes is the conductor, and with it the match of the lattices)", "Liners between two crystals of Mo(110) (what changes is the liner, which is one sheet, a film of about 1 nm, or a few such films)"], "method": {"structure": "Plane-wave PAW r²SCAN in our DFT code, at 0 K, with a smooth cutoff centred on 510 eV and no spin–orbit coupling. The slab has 138 atoms and 64 Å², with vacuum beyond it and a dipole correction. Its crystals share one plane lattice, at which each bulk was relaxed along the normal. Each lead's outer planes keep that bulk's spacing, and the upper ones move as one block. The rest was relaxed with 12 k-points in the plane and 0.2 eV of Gaussian smearing, without spin.", "search": "The learned potentials PET-MAD-XS and PET-MAD proposed forms, in 360 relaxations and short anneals. Those varied each crystal's translation and twin, and the number of each lead's atoms at its face (by whole formula units), which come from or go to its bulk. 2 of 2 independent searches ended within 0.01 J/m² of PET-MAD's lowest. r²SCAN relaxed 3 forms, and the lowest that kept both leads' crystals whole is given, whose start PET-MAD had put 0.01 J/m² over its own. The faces, their terminations and orientation, and the repeat were chosen, and not searched. The interfaces were kept sharp, so mixing and reaction weren't tried.", "resistance": "Landauer transmission at zero bias between two semi-infinite perfect crystals, from plane-wave PAW DFT in our DFT code, in r²SCAN, PBEsol and LAK (the meta-GGA of Lebeda, Aschebrock and Kümmel), all on one structure. The junction's potential comes from a slab of 228 atoms, with about 15 Å or more of each crystal, k-points that span 38 Å or more, a Gaussian smearing of 0.1 eV and no search for lower electronic states. Each crystal's potential comes from a bulk run of its own. The plane waves fade out smoothly around 510 eV in r²SCAN, 480 eV in PBEsol and 570 eV in LAK. The conductance per area, G, is averaged over the electrons' energies at 300 K, with the atoms at rest, and is summed over 74 inequivalent k-points in r²SCAN, on a fixed mesh of 18×8. With G₁ and G₂ the perfect crystals' ballistic conductances, the specific resistance is 1/G − (1/G₁ + 1/G₂)/2, a formula that takes the arriving electrons' directions to be randomised. 1 fΩ m² is 10⁻¹⁵ Ω m².", "adhesion": "The work of adhesion parts two materials. A bare lead is left with a perfect, pure face, for which any atoms come from or go to its bulk, and a film stays on its other side. The stack has the same layers from both ends, so only its upper side was parted. Each half keeps the stack's plane lattice, and was shaken and relaxed by r²SCAN, with no search for reconstructions. The energies are single points with 28 k-points and 0.15 eV of smearing, extrapolated to none, each with a search for lower electronic states, which tries other magnetic orders in r²SCAN only. PBEsol and RPBE use r²SCAN's structures, scaled evenly to their own mean volume of the two leads."}, "checks_and_errors": {"resistance": "This method missed its lab check. On sharp joins of 27 pairs of elemental metals, the main method differed from the resistances measured in cold, mostly sputtered multilayers by a factor of 1.8 on average, with 16 too high, and several off by over threefold. A magnet counted by a quarter of the sum of its two spins' resistances. Without the 4 pairs that mix most in those samples the mean factor was 1.6. Where two pairs' measurements differ by over 75%, it ordered them rightly 83% of the time. Through a layer of h-BN it was many orders of magnitude under the one measurement, whose transferred sheet may not have been in clean contact. We found no usable measurement for a conducting liner, a residue or a compound's join. As a second code, SIESTA with TBtrans repeated 88 of our smaller junctions in PBEsol, on the same structures and by the same formula. Of those, 53 had a liner or residue, and 81 were drawn at random. It gave no result on 2 more. It hadn't finished 2 more. Our DFT code's whole resistance differed from SIESTA's by a median 1.9%, and by at most 17%.", "adhesion": "Works of adhesion missed our lab check, on 12 similar pairs, nearly all with Cu. Clean cells at 0 K differed from the measurements, most of which were made hot, by 99% of their size on average (10 too high).", "our_tests_of_these_stacks": "In 12 stacks, longer leads with refined k-points moved the resistance by under 4%, but by 9% through graphene. In eight, denser k-points moved the work by under 1%. Relaxing 4 Å more of each lead moved the work by up to 3%, and the resistance by up to 4% in six joins and by 5, 9 and 21% through three crystalline films. In 11 such stacks drawn at random, a search of twice the effort from another seed found a form over 0.01 J/m² lower once, by 0.08 J/m². The match matters more: Mo(001) | TiN(001) | Mo(001) had about three times the resistance and twice the adhesion with Mo[100] along TiN[110], atom for atom, as with their cube axes aligned, at 8:9 cells.", "limits": "The film has no vacancies or grain boundaries, and its atoms are at rest, so it lacks a real film's own resistivity, and its resistance needn't rise with its thickness. A real liner is often amorphous, off its formula or oxidised. A small repeat has no widely spaced misfit dislocations, and fixes the crystals' orientation and strain."}, "layers_in_r²SCAN": {"lower Mo": {"crystal": "bcc", "surface_cells": 9, "principal_strains_in_the_plane_percent": [1.3, -0.1], "strain_along_the_normal_percent": -0.5}, "Ta2N": {"crystal": "anti-CdI2 type", "surface_cells": 8, "principal_strains_in_the_plane_percent": [0.1, -2.5], "height_from_its_lowest_atom_to_its_highest_A": 7.62, "mean_and_largest_distance_of_an_atom_from_its_crystal's_site_A": [0.07, 0.17], "least_angle_between_its_closest_rows_of_metal_atoms_and_those_of_the_crystal_below_deg": 0}, "upper Mo": {"crystal": "bcc", "surface_cells": 9, "principal_strains_in_the_plane_percent": [1.3, -0.1], "strain_along_the_normal_percent": -0.5, "least_angle_between_its_closest_rows_of_metal_atoms_and_those_of_the_crystal_below_deg": 0}, "atoms_added_to_the_lower_and_the_upper_lead's_perfect_face": [0, 0]}, "resistance": {"by_method": {"r²SCAN": {"specific_resistance_fOhm_m2": 2.11, "conductance_per_fOhm_m2": 0.3359, "perfect_crystal's_ballistic_conductance_per_fOhm_m2": 1.15, "percent_of_channels_reflected": 70.7, "change_in_the_resistance_on_every_other_k_point_percent": 0.0}, "PBEsol": {"specific_resistance_fOhm_m2": 2.03, "conductance_per_fOhm_m2": 0.3474, "perfect_crystal's_ballistic_conductance_per_fOhm_m2": 1.18, "percent_of_channels_reflected": 70.6, "change_in_the_resistance_on_every_other_k_point_percent": 1.4}, "LAK": {"specific_resistance_fOhm_m2": 2.17, "conductance_per_fOhm_m2": 0.3249, "perfect_crystal's_ballistic_conductance_per_fOhm_m2": 1.1, "percent_of_channels_reflected": 70.5, "change_in_the_resistance_on_every_other_k_point_percent": 0.3}}, "range_across_methods_as_percent_of_their_mean": 6.4, "what_it_adds_to_a_via_of_10_by_10_nm_in_r²SCAN_ohm": 21.1}, "adhesion": {"Ta2N | upper Mo": {"work_of_adhesion_J_m2": {"r²SCAN": 5.68, "PBEsol": 5.87, "RPBE": 4.99}, "work_functions_of_the_parted_faces_in_r²SCAN_eV": {"lower half": 4.96, "upper half": 4.5}}}, "with_copper_for_comparison": {"Cu(111) | 6 atomic planes of Ta-terminated Ta2N(0001) | Cu(111)": {"specific_resistance_fOhm_m2": {"r²SCAN": 1.85, "PBEsol": 1.7, "LAK": 1.87}, "work_of_adhesion_J_m2": {"r²SCAN": 3.95, "PBEsol": 4.19, "RPBE": 3.22}}}, "bonds_and_charges_in_r²SCAN": {"lower Mo | Ta2N": {"spacing_of_the_two_first_layers_A": 2.34, "their_ranges_of_heights_A": [0.09, 0.05], "pairs_of_the_two_materials": {"Mo-N": {"shortest_A": 3.72}, "Mo-Ta": {"shortest_A": 2.73, "within_3.48_A": {"per_nm2": 43.8, "mean_A": 2.99}}}, "atoms_at_the_interface": {"lower Mo": {"Mo": {"atoms": 9, "mean_bader_charge_e": -0.13}}, "Ta2N": {"Ta": {"atoms": 8, "mean_bader_charge_e": 1.02}}}}, "Ta2N | upper Mo": {"spacing_of_the_two_first_layers_A": 2.34, "their_ranges_of_heights_A": [0.05, 0.08], "pairs_of_the_two_materials": {"N-Mo": {"shortest_A": 3.72}, "Ta-Mo": {"shortest_A": 2.73, "within_3.48_A": {"per_nm2": 42.2, "mean_A": 2.97}}}, "atoms_at_the_interface": {"Ta2N": {"Ta": {"atoms": 8, "mean_bader_charge_e": 1.02}}, "upper Mo": {"Mo": {"atoms": 9, "mean_bader_charge_e": -0.13}}}}, "the leads' deeper relaxed planes": {"lower Mo": {"Mo": {"atoms": 18, "mean_bader_charge_e": 0.01}}, "upper Mo": {"Mo": {"atoms": 18, "mean_bader_charge_e": 0.01}}}, "net_bader_charge_e_per_nm2": {"lower Mo": -1.8, "Ta2N": 3.6, "upper Mo": -1.8}}, "structure": {"about": "The relaxed slab. Its first 18 atoms and its next 18 are perfect crystal, which the lower and the upper lead continue.", "cell_A": [[5.258, 0.0, 0.0], [-0.3167, 12.1594, 0.0], [0.0, 0.0, 43.0]], "atoms_A": [["Mo", 0.514, 2.702, 8.718], ["Mo", 1.028, 5.404, 8.718], ["Mo", 1.542, 8.106, 8.718], ["Mo", 2.055, 10.808, 8.718], ["Mo", 2.886, 1.351, 8.718], ["Mo", 3.4, 4.053, 8.718], ["Mo", 3.914, 6.755, 8.718], ["Mo", 4.427, 9.457, 8.718], ["Mo", 0.0, 0.0, 8.718], ["Mo", 1.957, 3.378, 6.5], ["Mo", 2.471, 6.08, 6.5], ["Mo", 2.985, 8.782, 6.5], ["Mo", 3.498, 11.484, 6.5], ["Mo", 4.329, 2.027, 6.5], ["Mo", 4.843, 4.729, 6.5], ["Mo", 0.099, 7.431, 6.5], ["Mo", 0.612, 10.133, 6.5], ["Mo", 1.443, 0.676, 6.5], ["Mo", 1.899, 12.029, 34.275], ["Mo", 2.73, 2.572, 34.275], ["Mo", 3.244, 5.274, 34.275], ["Mo", 3.757, 7.976, 34.275], ["Mo", 4.271, 10.678, 34.275], ["Mo", 5.102, 1.221, 34.275], ["Mo", 0.358, 3.923, 34.275], ["Mo", 0.871, 6.625, 34.275], ["Mo", 1.385, 9.327, 34.275], ["Mo", 0.456, 11.354, 36.493], ["Mo", 1.287, 1.896, 36.493], ["Mo", 1.801, 4.598, 36.493], ["Mo", 2.314, 7.301, 36.493], ["Mo", 2.828, 10.003, 36.493], ["Mo", 3.659, 0.545, 36.493], ["Mo", 4.173, 3.247, 36.493], ["Mo", 4.686, 5.95, 36.493], ["Mo", -0.058, 8.652, 36.493], ["Mo", 1.491, 0.692, 15.345], ["Mo", 2.076, 3.368, 15.367], ["Mo", 2.473, 6.072, 15.412], ["Mo", 2.873, 8.776, 15.359], ["Mo", 3.453, 11.49, 15.352], ["Mo", 4.435, 2.038, 15.324], ["Mo", 4.922, 4.71, 15.405], ["Mo", 0.028, 7.429, 15.395], ["Mo", 0.507, 10.125, 15.332], ["Mo", 2.897, 1.353, 13.133], ["Mo", 3.417, 4.062, 13.162], ["Mo", 3.907, 6.744, 13.174], ["Mo", 4.409, 9.445, 13.155], ["Mo", -0.004, -0.001, 13.116], ["Mo", 0.534, 2.711, 13.149], ["Mo", 1.034, 5.403, 13.177], ["Mo", 1.525, 8.089, 13.162], ["Mo", 2.041, 10.805, 13.136], ["Mo", 4.337, 2.035, 10.931], ["Mo", 4.851, 4.731, 10.946], ["Mo", 0.092, 7.429, 10.944], ["Mo", 0.606, 10.125, 10.933], ["Mo", 1.445, 0.68, 10.933], ["Mo", 1.969, 3.384, 10.939], ["Mo", 2.471, 6.08, 10.945], ["Mo", 2.975, 8.776, 10.939], ["Mo", 3.496, 11.481, 10.934], ["Ta", 3.792, 9.878, 17.698], ["Ta", 1.026, 11.427, 17.722], ["Ta", 3.792, 0.809, 17.732], ["Ta", 1.057, 2.351, 17.716], ["Ta", 3.686, 3.859, 17.711], ["Ta", 1.112, 5.353, 17.707], ["Ta", 3.804, 6.839, 17.695], ["Ta", 1.205, 8.345, 17.685], ["N", 4.647, 8.399, 18.994], ["N", 1.97, 9.934, 18.973], ["N", 4.487, 11.487, 19.005], ["N", 2.074, 0.855, 19.063], ["N", 4.653, 2.352, 19.081], ["N", 2.005, 3.847, 19.074], ["N", 4.642, 5.356, 19.06], ["N", 2.025, 6.876, 19.032], ["Ta", 0.187, 9.967, 20.281], ["Ta", 2.735, 11.471, 20.309], ["Ta", 0.35, 0.822, 20.333], ["Ta", 2.933, 2.343, 20.338], ["Ta", 0.276, 3.868, 20.331], ["Ta", 2.89, 5.396, 20.313], ["Ta", 0.252, 6.926, 20.295], ["Ta", 2.863, 8.452, 20.281], ["Ta", 3.639, 9.994, 22.678], ["Ta", 0.926, 11.498, 22.708], ["Ta", 3.82, 0.852, 22.713], ["Ta", 1.17, 2.377, 22.699], ["Ta", 3.79, 3.906, 22.681], ["Ta", 1.147, 5.435, 22.663], ["Ta", 3.75, 6.96, 22.653], ["Ta", 1.079, 8.483, 22.656], ["N", 4.614, 8.451, 23.924], ["N", 1.891, 9.973, 23.977], ["N", 4.405, 11.524, 24.018], ["N", 2.034, 0.904, 24.001], ["N", 4.653, 2.428, 23.965], ["N", 2.034, 3.948, 23.934], ["N", 4.674, 5.459, 23.918], ["N", 2.03, 6.956, 23.911], ["Ta", 0.104, 10.033, 25.269], ["Ta", 2.583, 11.582, 25.289], ["Ta", 0.217, 0.958, 25.306], ["Ta", 2.867, 2.468, 25.298], ["Ta", 0.3, 3.956, 25.286], ["Ta", 2.987, 5.447, 25.28], ["Ta", 0.369, 6.953, 25.277], ["Ta", 2.907, 8.492, 25.26], ["Mo", 1.366, 1.898, 27.6], ["Mo", 1.731, 4.616, 27.585], ["Mo", 2.204, 7.291, 27.665], ["Mo", 2.861, 9.994, 27.636], ["Mo", 3.773, 0.551, 27.638], ["Mo", 4.181, 3.253, 27.581], ["Mo", 4.569, 5.962, 27.618], ["Mo", -0.117, 8.635, 27.653], ["Mo", 0.557, 11.361, 27.661], ["Mo", 5.119, 1.238, 29.831], ["Mo", 0.353, 3.926, 29.815], ["Mo", 0.851, 6.615, 29.842], ["Mo", 1.387, 9.328, 29.875], ["Mo", 1.918, 12.04, 29.839], ["Mo", 2.738, 2.584, 29.819], ["Mo", 3.228, 5.266, 29.828], ["Mo", 3.745, 7.974, 29.856], ["Mo", 4.285, 10.681, 29.861], ["Mo", 3.668, 0.551, 32.054], ["Mo", 4.173, 3.247, 32.048], ["Mo", 4.674, 5.944, 32.052], ["Mo", -0.061, 8.646, 32.06], ["Mo", 0.462, 11.361, 32.059], ["Mo", 1.294, 1.899, 32.049], ["Mo", 1.793, 4.596, 32.047], ["Mo", 2.305, 7.292, 32.061], ["Mo", 2.83, 10.005, 32.058]]}, "run_times": ["r²SCAN relaxation of a bulk crystal, in our DFT code (1 atoms): 5 s on 8 vCPUs (AMD EPYC).", "r²SCAN relaxation of a bulk crystal, in our DFT code (3 atoms): 16 s on 16 vCPUs (Intel Xeon).", "r²SCAN relaxation of the bulk crystals on their common plane lattice, in our DFT code (3 atoms): 115 s on 16 vCPUs (AMD EPYC).", "search for the stack's forms with the learned potentials PET-MAD-XS and PET-MAD, 2 runs (138 atoms): 444 to 465 s each on 16 vCPUs (AMD EPYC, Intel Xeon).", "r²SCAN relaxation of the stack, in our DFT code, in which at least one calculation stopped for want of memory, 3 runs (138 atoms): 1,023 to 1,776 s each on 16 vCPUs (AMD EPYC).", "r²SCAN relaxation of the stack, in our DFT code, 3 runs (138 atoms): 51 to 67 s each on one H200.", "r²SCAN single point, in our DFT code, 3 runs (45 to 138 atoms): 32 to 103 s each on one H200.", "r²SCAN relaxation of one of the parted halves, in our DFT code, 2 runs (45 to 93 atoms): 8 to 17 s each on one H200.", "PBEsol relaxation of a bulk crystal, in our DFT code (1 atoms): 5 s on 8 vCPUs (AMD EPYC).", "PBEsol single point, in our DFT code, 3 runs (45 to 138 atoms): 23 to 57 s each on one H200.", "RPBE relaxation of a bulk crystal, in our DFT code (1 atoms): 5 s on 8 vCPUs (AMD EPYC).", "RPBE single point, in our DFT code, 3 runs (45 to 138 atoms): 26 to 56 s each on one H200.", "r²SCAN transmission in our DFT code (228 atoms): 112 s on one H200.", "PBEsol transmission in our DFT code (228 atoms): 96 s on one H200.", "LAK transmission in our DFT code (228 atoms): 129 s on one H200."]}